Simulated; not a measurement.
{"material": "Ba₀.₅Sr₀.₅HfO₃/LaAl₀.₂₅Lu₀.₇₅O₃ on Ba₀.₅Sr₀.₅HfO₃(001)", "family": "junctions of perovskite oxides", "design": {"substrate": "Ba0.5Sr0.5HfO3", "face": "001", "first": "Ba0.5Sr0.5HfO3", "second": "LaAl0.25Lu0.75O3"}, "junction": "Ba₀.₅Sr₀.₅HfO₃/LaAl₀.₂₅Lu₀.₇₅O₃ on Ba₀.₅Sr₀.₅HfO₃(001)", "structure": "perovskite", "substrate": "Ba₀.₅Sr₀.₅HfO₃", "face": "(001)", "method": {"program": "dft", "version": "0.2.0 for most permittivities and relaxations of superlattices", "settings": "PAW at 520 eV. Each layer is relaxed in r²SCAN as a strained bulk crystal. Its band edges are those of a dielectric-dependent hybrid, which is PBE0 with its share of exact exchange set once to the inverse of the layer's electronic permittivity in r²SCAN. r²SCAN adds the shifts from a finer k-mesh and from spin–orbit coupling. The potentials at the atoms of an r²SCAN superlattice line up the two layers, whose middles are held while the interfaces relax, and the barriers are the mean of its two interfaces'."}, "check_against_measurements": {"summary": "The barrier for holes was compared with five measured junctions (Schafranek et al., 2011; Treske et al., 2015; Baniecki et al., 2017; Kim et al., 2019; Hoffmann et al., 2026), which are too few for a verdict. Two of the five are photoemission values that their authors think 0.3 and 0.4 eV too small, and two more junctions were left out since laboratories disagree. Its mean error was 0.58 eV in a value, more than the measured values' mean size of 0.34 eV, and 0.43 eV in a change between two junctions, which beats predicting no change (0.73 eV) only through one of the five. Two barriers calculated as 1.1 eV were measured as 0.16 and 0.30 eV, and one calculated as −0.54 eV as 0.15 eV. HSE06, which hadn't been chosen beforehand, did better on the same five, with 0.37 eV in a value and 0.16 eV in a change. The barrier for electrons did worse than predicting no change, with a mean error of 1.2 eV on six junctions, whose values were derived from valence offsets and gaps, or from tunnelling fits that their authors call underestimates (Kim et al., 2017 and 2019; Cho et al., 2021). Alloys and the gaps are unchecked.", "properties": {"barrier for holes": {"bar": "missed, with too few cases, an error in a change of 0.43 eV, against a bar of 0.35 and 0.73 for predicting no change, and an error in a value of 0.58 eV, against a bar of 0.17", "least_change_taken_as_resolved": "0.75 eV"}}, "failed": {"barrier for electrons": "an error in a change of 0.83 eV, against a bar of 0.13 and 0.27 for predicting no change"}}, "warnings": "An alloy is one small ordered cell, the interfaces are undoped, and the atoms don't vibrate. Whether a layer could be grown, or would relax its strain, separate or take another structure, is untested. Each bulk layer keeps a centre of inversion, so a ferroelectric is calculated unpolarised. The superlattice's free planes can polarise. In five junctions with a titanate, barring their moves in the plane changed the r²SCAN line-up by up to 0.05 eV. Relaxed in the DFT code's r²SCAN, eleven alloys' lattice constants lay from 0.1% below to 0.8% above the interpolated ones, so an alloy's strains can be out by that much. Two B cations in equal amounts are in rock-salt order, whose gap may be far from a random alloy's. The layers share an AO plane at one interface and a BO₂ plane at the other, and the barriers are the mean of the two. Those planes leave no charge even where the cations' valences differ, so any electron gas is left out.", "definitions": "The barrier for electrons is the second layer's conduction edge less the first's, and that for holes is the first's valence edge less the second's. Of the four methods, the last is the result, and the only one that the check against measurements speaks of. The substrate only sets the lattice in the plane. Strain is positive under tension, against a lattice that in an alloy is interpolated linearly between calculated ones.", "barriers_from_the_first_layer_into_the_second_eV": {"r²SCAN": {"electrons": 0.853, "holes": -0.838}, "HSE06": {"electrons": 1.119, "holes": -0.56}, "dielectric-dependent hybrid": {"electrons": 1.087, "holes": -0.631}, "that hybrid with spin–orbit coupling": {"electrons": 1.155, "holes": -0.833}}, "calculated_alignment": "staggered (type II)", "layers": [{"material": "Ba₀.₅Sr₀.₅HfO₃", "is_an_ordered_model_of_an_alloy": true, "strains_along_the_cell_vectors_in_the_plane_percent": [0.0, 0.0], "principal_strains_in_the_plane_percent": [0.0, 0.0], "strain_along_the_growth_percent": 0.06, "mean_bonds_A": {"Hf–O": 2.083}, "mean_B_O_B_angles_degrees": {"in the plane": 167.6, "across the plane": 164.3}, "electronic_permittivity_r2scan": 4.21, "share_of_exact_exchange": 0.237, "orbitals_of_the_edges_r2scan": {"valence": {"O 2p": 0.997}, "conduction": {"O 2p": 0.016, "Hf 5d": 0.984}}, "gap_eV": {"r²SCAN": 4.418, "HSE06": 5.423, "dielectric-dependent hybrid": 6.058, "that hybrid with spin–orbit coupling": 6.0}, "structure_before_relaxing_A": {"symbols": ["O", "O", "O", "O", "O", "O", "O", "O", "O", "O", "O", "O", "Hf", "Hf", "Hf", "Hf", "Ba", "Sr", "Ba", "Sr"], "cell": [[5.844, 0.0, 0.0], [0.0, 5.844, 0.0], [0.0, 0.0, 8.264]], "positions": [[1.3149, 1.6071, -0.206617], [4.2369, 1.3149, 0.206617], [1.6071, 4.5291, -0.206617], [4.5291, 4.2369, 0.206617], [0.292177, 0.0, 2.066], [2.629823, 2.922, 2.066], [1.3149, 1.6071, 4.338617], [4.2369, 1.3149, 3.925383], [1.6071, 4.5291, 4.338617], [4.5291, 4.2369, 3.925383], [-0.292177, 0.0, 6.198], [3.214177, 2.922, 6.198], [0.0, 0.0, 0.0], [2.922, 2.922, 0.0], [0.0, 0.0, 4.132], [2.922, 2.922, 4.132], [2.922, 0.0, 2.066], [0.0, 2.922, 2.066], [2.922, 0.0, 6.198], [0.0, 2.922, 6.198]]}, "structure_after_relaxing_A": {"symbols": ["O", "O", "O", "O", "O", "O", "O", "O", "O", "O", "O", "O", "Hf", "Hf", "Hf", "Hf", "Ba", "Sr", "Ba", "Sr"], "cell": [[5.844, 0.0, 0.0], [0.0, 5.844, 0.0], [0.0, 0.0, 8.269036]], "positions": [[1.339058, 1.582951, 7.994732], [4.294497, 1.372496, 0.001668], [1.549503, 4.471504, 8.267368], [4.504942, 4.261049, 0.274304], [0.161336, 0.234651, 2.067259], [2.685296, 2.762743, 2.067259], [1.339058, 1.582951, 4.408822], [4.294497, 1.372496, 4.13285], [1.549503, 4.471504, 4.136186], [4.504942, 4.261049, 3.860214], [5.682664, -0.234651, 6.201777], [3.158704, 3.081257, 6.201777], [-0.0, -0.0, 0.0], [2.922, 2.922, 0.0], [-0.0, -0.0, 4.134518], [2.922, 2.922, 4.134518], [2.949366, -0.027577, 2.067259], [0.038569, 2.882416, 2.067259], [2.894634, 0.027577, 6.201777], [-0.038569, 2.961584, 6.201777]]}}, {"material": "LaAl₀.₂₅Lu₀.₇₅O₃", "is_an_ordered_model_of_an_alloy": true, "strains_along_the_cell_vectors_in_the_plane_percent": [1.16, 1.16], "principal_strains_in_the_plane_percent": [1.16, 1.16], "strain_along_the_growth_percent": -0.26, "mean_bonds_A": {"Al–O": 1.997, "Lu–O": 2.201}, "warning": "The spin–orbit shift of a valence edge with Lu 4f in it is r²SCAN's, and is too large. In LaLuO₃ the DFT code gives 0.21 eV in r²SCAN, and 0.04 eV in the hybrid itself.", "mean_B_O_B_angles_degrees": {"in the plane": 147.5, "across the plane": 144.4}, "electronic_permittivity_r2scan": 4.38, "share_of_exact_exchange": 0.228, "orbitals_of_the_edges_r2scan": {"valence": {"O 2p": 0.699, "Lu 5p": 0.007, "Lu 4f": 0.276, "La 5d": 0.011}, "conduction": {"O 2p": 0.027, "Lu 5d": 0.236, "La 5d": 0.177, "La 4f": 0.549}}, "gap_eV": {"r²SCAN": 4.432, "HSE06": 5.983, "dielectric-dependent hybrid": 6.513, "that hybrid with spin–orbit coupling": 6.322}, "structure_before_relaxing_A": {"symbols": ["O", "O", "O", "O", "O", "O", "O", "O", "O", "O", "O", "O", "Al", "Lu", "Lu", "Lu", "La", "La", "La", "La"], "cell": [[5.844, 0.0, 0.0], [0.0, 5.844, 0.0], [0.0, 0.0, 8.11367]], "positions": [[1.3149, 1.6071, -0.20284], [4.2369, 1.3149, 0.20284], [1.6071, 4.5291, -0.20284], [4.5291, 4.2369, 0.20284], [0.292203, 0.0, 2.028418], [2.629797, 2.922, 2.028418], [1.3149, 1.6071, 4.259675], [4.2369, 1.3149, 3.853996], [1.6071, 4.5291, 4.259675], [4.5291, 4.2369, 3.853996], [-0.292203, 0.0, 6.085253], [3.214203, 2.922, 6.085253], [0.0, 0.0, 0.0], [2.922, 2.922, 0.0], [0.0, 0.0, 4.056835], [2.922, 2.922, 4.056835], [2.922, 0.0, 2.028418], [0.0, 2.922, 2.028418], [2.922, 0.0, 6.085253], [0.0, 2.922, 6.085253]]}, "structure_after_relaxing_A": {"symbols": ["O", "O", "O", "O", "O", "O", "O", "O", "O", "O", "O", "O", "Al", "Lu", "Lu", "Lu", "La", "La", "La", "La"], "cell": [[5.844, 0.0, 0.0], [0.0, 5.844, 0.0], [0.013283, -0.068853, 8.148918]], "positions": [[1.174594, 1.532231, 7.745571], [4.271966, 1.1596, 0.409275], [1.585317, 4.615548, 7.739643], [4.682689, 4.242917, 0.403347], [0.580009, 0.177593, 1.880805], [2.276201, 3.156131, 2.027442], [1.108617, 1.782197, 4.535876], [4.036813, 1.069162, 3.563242], [1.82047, 4.705986, 4.585676], [4.748666, 3.992951, 3.613042], [5.277274, -0.246446, 6.268113], [3.581082, 2.619017, 6.121476], [-0.0, -0.0, -0.0], [2.922, 2.922, -0.0], [0.006641, -0.034426, 4.074459], [2.928641, 2.887574, 4.074459], [2.976265, -0.236477, 1.951705], [-0.044384, 2.637281, 1.958651], [2.881018, 0.167624, 6.197213], [0.057667, 3.137866, 6.190267]]}}], "superlattice": {"thicknesses_A": {"Ba₀.₅Sr₀.₅HfO₃": 22.7, "LaAl₀.₂₅Lu₀.₇₅O₃": 26.5}, "atoms_held": [1, 3, 6, 8, 11, 14, 17, 20, 23, 26, 29, 31, 34, 36, 39, 42, 45, 48, 51, 53, 56, 59, 63, 66, 70, 73, 76, 79, 82, 85, 89, 92, 95, 98, 102, 105, 108, 111, 115, 118], "structure_before_relaxing_A": {"symbols": ["O", "O", "O", "O", "O", "O", "O", "O", "O", "O", "O", "O", "O", "O", "O", "O", "O", "O", "O", "O", "O", "O", "O", "O", "O", "O", "O", "O", "O", "O", "O", "O", "O", "Hf", "Hf", "Hf", "Hf", "Hf", "Hf", "Hf", "Hf", "Hf", "Hf", "Hf", "Ba", "Ba", "Ba", "Sr", "Sr", "Sr", "Ba", "Ba", "Sr", "Sr", "Sr", "O", "O", "O", "O", "O", "O", "O", "O", "O", "O", "O", "O", "O", "O", "O", "O", "O", "O", "O", "O", "O", "O", "O", "O", "O", "O", "O", "O", "O", "O", "O", "O", "O", "O", "O", "O", "O", "O", "O", "Al", "Al", "Al", "Lu", "Lu", "Lu", "Lu", "Lu", "Lu", "Lu", "Lu", "Lu", "Lu", "La", "La", "La", "La", "La", "La", "La", "La", "La", "La", "La", "La", "La"], "cell": [[5.844, 0.0, 0.0], [0.0, 5.844, 0.0], [0.04317, -0.223772, 49.223832]], "positions": [[1.382228, 1.359179, 48.949528], [1.339058, 1.582951, 7.994732], [1.339058, 1.582951, 16.263768], [4.294497, 1.372496, 8.270704], [4.294497, 1.372496, 16.53974], [1.592673, 4.247732, 49.222165], [1.549503, 4.471504, 8.267368], [1.549503, 4.471504, 16.536404], [4.504942, 4.261049, 8.54334], [4.504942, 4.261049, 16.812376], [0.161336, 0.234651, 2.067259], [0.161336, 0.234651, 10.336295], [0.161336, 0.234651, 18.605331], [2.685296, 2.762743, 2.067259], [2.685296, 2.762743, 10.336295], [2.685296, 2.762743, 18.605331], [1.339058, 1.582951, 4.408822], [1.339058, 1.582951, 12.677858], [1.339058, 1.582951, 20.946894], [4.294497, 1.372496, 4.13285], [4.294497, 1.372496, 12.401886], [4.294497, 1.372496, 20.670922], [1.549503, 4.471504, 4.136186], [1.549503, 4.471504, 12.405222], [1.549503, 4.471504, 20.674258], [4.504942, 4.261049, 3.860214], [4.504942, 4.261049, 12.12925], [4.504942, 4.261049, 20.398286], [5.682664, 5.609349, 6.201777], [5.682664, 5.609349, 14.470813], [3.158704, 3.081257, 6.201777], [3.158704, 3.081257, 14.470813], [3.158704, 3.081257, 22.739849], [0.0, 0.0, -0.0], [5.844, 0.0, 8.269036], [5.844, 0.0, 16.538072], [2.922, 2.922, 8.269036], [2.922, 2.922, 16.538072], [5.844, 0.0, 4.134518], [5.844, 0.0, 12.403554], [5.844, 0.0, 20.67259], [2.922, 2.922, 4.134518], [2.922, 2.922, 12.403554], [2.922, 2.922, 20.67259], [2.949366, 5.816423, 2.067259], [2.949366, -0.027577, 10.336295], [2.949366, -0.027577, 18.605331], [0.038569, 2.882416, 2.067259], [0.038569, 2.882416, 10.336295], [0.038569, 2.882416, 18.605331], [2.894634, 0.027577, 6.201777], [2.894634, 0.027577, 14.470813], [5.805431, 2.961584, 6.201777], [5.805431, 2.961584, 14.470813], [5.805431, 2.961584, 22.739849], [1.164632, 1.58387, 24.373731], [1.177915, 1.515017, 32.52265], [1.191198, 1.446164, 40.671567], [4.275287, 1.142386, 25.186354], [4.28857, 1.073533, 33.335271], [4.301853, 1.00468, 41.48419], [4.271966, 1.1596, 0.409275], [1.575355, 4.667187, 24.367803], [1.588638, 4.598334, 32.516721], [1.601921, 4.529481, 40.66564], [4.68601, 4.225703, 25.180426], [4.699293, 4.15685, 33.329343], [4.712576, 4.087997, 41.478262], [4.682689, 4.242917, 0.403347], [0.58333, 0.160379, 26.657883], [0.596613, 0.091526, 34.806802], [0.609896, 0.022673, 42.95572], [2.279522, 3.138917, 26.80452], [2.292805, 3.070064, 34.953438], [2.306088, 3.001211, 43.102356], [1.111938, 1.764983, 29.312954], [1.125221, 1.69613, 37.461872], [1.138504, 1.627277, 45.61079], [4.040134, 1.051948, 28.34032], [4.053417, 0.983095, 36.489238], [4.0667, 0.914242, 44.638156], [1.823791, 4.688772, 29.362754], [1.837074, 4.619919, 37.511672], [1.850357, 4.551066, 45.66059], [4.751987, 3.975737, 28.39012], [4.76527, 3.906884, 36.539038], [4.778553, 3.838031, 44.687956], [5.267312, 5.649193, 22.896273], [5.280595, 5.58034, 31.045191], [5.293878, 5.511487, 39.194109], [5.307161, 5.442634, 47.343028], [3.584403, 2.601803, 30.898554], [3.597686, 2.53295, 39.047472], [3.610969, 2.464097, 47.196391], [5.847321, -0.017214, 24.777078], [5.860604, -0.086067, 32.925996], [5.873887, -0.15492, 41.074914], [2.925321, 2.904786, 24.777078], [2.938604, 2.835933, 32.925996], [2.951887, 2.76708, 41.074914], [2.922, 2.922, -0.0], [5.853962, -0.05164, 28.851537], [5.867245, -0.120493, 37.000456], [5.880528, -0.189346, 45.149373], [2.931962, 2.87036, 28.851537], [2.945245, 2.801507, 37.000456], [2.958528, 2.732654, 45.149373], [2.979586, 5.590309, 26.728783], [2.992869, 5.521456, 34.877702], [3.006152, 5.452603, 43.026619], [5.802937, 2.620067, 26.735729], [5.81622, 2.551214, 34.884647], [5.829503, 2.482361, 43.033566], [2.871056, 0.219263, 22.825373], [2.884339, 0.15041, 30.974291], [2.897622, 0.081557, 39.12321], [2.910905, 0.012704, 47.272127], [0.060988, 3.120652, 30.967346], [0.074271, 3.051799, 39.116263], [0.087554, 2.982946, 47.265181]]}, "structure_after_relaxing_A": {"symbols": ["O", "O", "O", "O", "O", "O", "O", "O", "O", "O", "O", "O", "O", "O", "O", "O", "O", "O", "O", "O", "O", "O", "O", "O", "O", "O", "O", "O", "O", "O", "O", "O", "O", "Hf", "Hf", "Hf", "Hf", "Hf", "Hf", "Hf", "Hf", "Hf", "Hf", "Hf", "Ba", "Ba", "Ba", "Sr", "Sr", "Sr", "Ba", "Ba", "Sr", "Sr", "Sr", "O", "O", "O", "O", "O", "O", "O", "O", "O", "O", "O", "O", "O", "O", "O", "O", "O", "O", "O", "O", "O", "O", "O", "O", "O", "O", "O", "O", "O", "O", "O", "O", "O", "O", "O", "O", "O", "O", "O", "Al", "Al", "Al", "Lu", "Lu", "Lu", "Lu", "Lu", "Lu", "Lu", "Lu", "Lu", "Lu", "La", "La", "La", "La", "La", "La", "La", "La", "La", "La", "La", "La", "La"], "cell": [[5.844, 0.0, 0.0], [0.0, 5.844, 0.0], [0.04317, -0.223772, 49.223832]], "positions": [[1.24474, 1.430331, 48.767101], [1.339058, 1.582951, 7.994732], [1.342928, 1.561435, 16.282293], [4.294497, 1.372496, 8.270704], [4.309469, 1.385881, 16.626313], [1.721291, 4.466285, 48.792697], [1.549503, 4.471504, 8.267368], [1.531754, 4.45048, 16.467677], [4.504942, 4.261049, 8.54334], [4.484472, 4.260875, 16.813546], [0.261499, 0.18581, 2.08186], [0.161336, 0.234651, 10.336295], [0.242053, 0.134919, 18.636679], [2.539902, 2.854408, 2.149932], [2.685296, 2.762743, 10.336295], [2.587623, 2.859232, 18.619184], [1.36861, 1.525248, 4.461615], [1.339058, 1.582951, 12.677858], [1.368475, 1.572542, 21.019775], [4.335619, 1.420191, 4.073225], [4.294497, 1.372496, 12.401886], [4.255345, 1.298438, 20.490786], [1.466623, 4.406452, 4.276985], [1.549503, 4.471504, 12.405222], [1.682728, 4.577052, 21.015493], [4.439369, 4.309887, 3.894174], [4.504942, 4.261049, 12.12925], [4.603926, 4.189188, 20.392661], [5.636928, 5.635659, 6.218599], [5.682664, 5.609349, 14.470813], [3.186883, 3.063451, 6.2248], [3.158704, 3.081257, 14.470813], [3.381844, 2.758368, 22.65211], [-0.041888, 0.023218, 0.016811], [5.844, 0.0, 8.269036], [5.84539, -0.026263, 16.559934], [2.922, 2.922, 8.269036], [2.902373, 2.919091, 16.540798], [5.839021, -0.01392, 4.163642], [5.844, 0.0, 12.403554], [5.83083, 0.010174, 20.754784], [2.896436, 2.917662, 4.162946], [2.922, 2.922, 12.403554], [2.963368, 2.938382, 20.680241], [2.931381, 5.799408, 2.127309], [2.949366, -0.027577, 10.336295], [2.939654, -0.048802, 18.617348], [0.008572, 2.838256, 2.227435], [0.038569, 2.882416, 10.336295], [-0.007994, 2.813147, 18.562248], [2.899913, 0.020029, 6.222086], [2.894634, 0.027577, 14.470813], [5.808076, 2.964583, 6.229764], [5.805431, 2.961584, 14.470813], [5.88473, 3.084411, 22.796755], [1.263926, 1.519253, 24.372426], [1.177915, 1.515017, 32.52265], [1.191326, 1.445303, 40.654386], [4.316485, 1.167679, 25.058499], [4.28857, 1.073533, 33.335271], [4.300565, 1.003935, 41.465787], [4.119905, 1.115685, 0.171089], [1.624711, 4.700275, 24.334676], [1.588638, 4.598334, 32.516721], [1.599232, 4.523829, 40.651801], [4.705765, 4.268327, 25.095191], [4.699293, 4.15685, 33.329343], [4.705877, 4.087202, 41.456249], [4.807482, 4.083043, 0.34403], [0.589155, 0.166958, 26.634858], [0.596613, 0.091526, 34.806802], [0.614191, 0.016274, 42.908791], [2.286903, 3.169447, 26.765756], [2.292805, 3.070064, 34.953438], [2.294494, 2.996405, 43.080049], [1.13176, 1.763937, 29.30501], [1.125221, 1.69613, 37.461872], [1.172227, 1.587492, 45.599812], [4.059405, 1.08112, 28.264997], [4.053417, 0.983095, 36.489238], [4.077704, 0.92023, 44.611078], [1.81794, 4.688385, 29.36084], [1.837074, 4.619919, 37.511672], [1.84279, 4.541025, 45.6107], [4.761007, 3.986588, 28.340534], [4.76527, 3.906884, 36.539038], [4.770612, 3.838349, 44.604905], [5.38092, 5.744155, 22.779686], [5.274881, 5.58203, 31.029634], [5.293878, 5.511487, 39.194109], [5.289273, 5.392963, 47.201029], [3.586865, 2.608232, 30.882857], [3.597686, 2.53295, 39.047472], [3.618849, 2.506476, 47.168383], [5.912044, -0.018257, 24.73142], [5.860604, -0.086067, 32.925996], [5.875353, -0.156612, 41.050452], [2.927302, 2.927959, 24.728309], [2.938604, 2.835933, 32.925996], [2.948236, 2.766043, 41.061131], [2.972909, 2.97254, 0.040923], [5.858087, -0.040334, 28.820594], [5.867245, -0.120493, 37.000456], [5.895006, -0.208813, 45.060201], [2.940327, 2.886083, 28.821882], [2.945245, 2.801507, 37.000456], [2.965317, 2.746477, 45.121741], [2.993821, 5.622198, 26.654376], [2.992869, 5.521456, 34.877702], [3.016094, 5.447336, 43.002782], [5.810642, 2.640174, 26.67716], [5.81622, 2.551214, 34.884647], [5.828364, 2.480429, 42.987541], [2.882818, 0.21064, 22.81779], [2.873949, 0.156776, 30.964797], [2.897622, 0.081557, 39.12321], [2.913654, 0.078276, 47.198923], [0.06851, 3.128247, 30.9506], [0.074271, 3.051799, 39.116263], [0.093404, 2.953118, 47.218273]]}}, "run_times": ["r²SCAN relaxation of a strained layer in the DFT code, 4 runs (20 atoms): 79 to 240 s each on 16 vCPUs (AMD EPYC, Intel Xeon).", "r²SCAN bands and permittivity of a strained layer in the DFT code, 2 runs (20 atoms): 123 to 291 s each on 16 vCPUs (AMD EPYC, Intel Xeon).", "r²SCAN, HSE06, dielectric-dependent hybrid and spin–orbit levels of a strained layer in the DFT code, 2 runs (20 atoms): 259 to 284 s each on 16 vCPUs (AMD EPYC).", "r²SCAN relaxation of the superlattice (120 atoms): 976 s on 16 vCPUs (Intel Xeon)."]}